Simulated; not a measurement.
{"fragment": "CH3CC", "formula": "C3H3", "face": "NbSi₂(10-12)", "about": "Part of a network of reactions for the thermal atomic layer deposition of NbSi2 on itself. The slab was cut from the crystal at rev-vdW-DF2's lattice (a = 4.810, c = 6.607 Å), and is 7.6 Å thick, with its lowest 52% of atoms held and Si outermost. In rev-vdW-DF2 it had the lowest surface energy, by only 1 to 3%, of 24 endings of 6 low-index faces that aren't polar, each in its smallest cell, at chemical potentials midway between those of the film's equilibria with its two neighbouring solids. In rev-vdW-DF2's tests of this slab with Cl, CO and an adatom, a finer k-mesh than the energies' moved an energy of adsorption by up to 0.006 eV (0.5%), a wider cell (where the site was the same) by 0.01 eV (1.0%), and more held layers by 0.03 eV (2.5%), where the percentages are of those energies' mean size.", "method": "Plane-wave PAW DFT. rev-vdW-DF2 made the structures and vibrations, from starts that learned potentials proposed, and r²SCAN+rVV10, optB88-vdW and RPBE are single points on those structures. optB88-vdW is close kin to rev-vdW-DF2, so their agreement shows little, and RPBE has no dispersion, so it binds large fragments too weakly. A star marks what is adsorbed. Each fragment is alone in its cell on a clean face, where a film that grows is crowded and rough. Energies are electronic, with no zero-point energy unless they say so. The slab is Nb27Si60, with its lowest 45 atoms held, in a cell of 1.53 nm² by 22.5 Å, with a dipole correction. Its k-mesh is 2×2 shifted for structures and 3×3 shifted for energies, which are extrapolated from a Gaussian smearing of 0.2 eV. Each energy had a search for lower electronic states. rev-vdW-DF2's also tested for a magnet, and the other methods have spin only where it found one. Free molecules and solids were relaxed in rev-vdW-DF2 too, in cells and meshes of their own, and each method has one cutoff for them and the slab. Atoms count as bonded within 1.22 times the sum of their covalent radii plus 0.1 Å, and hollows of different stacking aren't told apart. Wavenumbers are with the slab held still, so by the reduced mass the stretch of a bond to one of its atoms is too low, by up to about half where that atom is much the lighter.", "search": "The learned potential PET-MAD relaxed 112 starts, which were made by docking it at random sites. It then tried 64 changes to the lowest. Another learned potential relaxed 144 more starts. DFT relaxed 4 of the proposed structures.", "known_errors": ["Against 9 binding energies of H, O and small molecules on Ru, Rh and Ir, derived from measurements, the mean absolute error was 0.33 eV (29% of the mean size) in rev-vdW-DF2, 0.49 (43%) in r²SCAN+rVV10, 0.33 (29%) in optB88-vdW and 0.29 (25%) in RPBE. In rev-vdW-DF2, all of them were too strong. RPBE's error is mostly that of NH₃ and two alkanes, which it binds too weakly or not at all. In rev-vdW-DF2, 7 differences between them of over 0.2 eV (0.61 on average) were 25% off, and 100% had the right sign. So rev-vdW-DF2 missed our pass mark (0.2 eV and 25%, with differences under 50% off and 85% right in sign). Trends between faces are barely tested. No measured case had a halogen, a precursor or a large ligand, or was on Mo or a compound.", "A random 75 early fragments were searched again, about three times as hard and from another seed. In rev-vdW-DF2 that found a state over 0.1 eV lower (3% of a mean formation energy) in 6 of them, by at most 0.8 eV. The larger ones among them had had about 50 to 65 starts on PET-MAD, where later ones have 112."], "formation_energy_eV": {"reaction": "3 CH4(g) → CH3CC* + 4.5 H2(g)", "rev-vdW-DF2": 2.57, "r²SCAN+rVV10": 2.93, "optB88-vdW": 2.55, "RPBE": 3.56, "range": "1.01 eV, 35% of their mean size (0.38 eV without RPBE)", "signs": "agree"}, "in_rev-vdW-DF2": {"bonded": "C to 1 Nb and 2 Si; C to 1 Nb and 1 Si", "bonds_to_the_slab_Å": {"C1–Si(s)": [1.87, 1.9], "C1–Nb(s)": [2.33], "C2–Si(s)": [1.89], "C2–Nb(s)": [2.52]}, "own_bonds_Å": {"C1–C2": 1.41, "C2–C3": 1.51, "C3–H4": 1.1, "C3–H5": 1.1, "C3–H6": 1.1}, "bader_charge_e": -2.24, "bader_charges_e": {"C1": -1.54, "C2": -0.76, "C3": 0.03, "H4": 0.0, "H5": 0.02, "H6": 0.0}, "work_function_eV": {"clean": 4.98, "with_it": 4.77}, "d_band_centre_of_the_bonded_atoms_when_clean_eV": 0.59, "largest_move_of_a_slab_atom_Å": 0.44, "wavenumbers_cm-1": "133 194 204 325 367 472 565 674 936 982 1067 1281 1348 1411 1416 2908 2962 2994", "poses_and_their_eV_above_it_on_the_structures_mesh": [["C to 1 Nb and 2 Si; C to 1 Nb and 1 Si", 0.0], ["C to 2 Nb and 1 Si; C to 1 Nb and 1 Si", 0.27], ["C to 2 Nb and 1 Si; C to 2 Nb", 0.38], ["C to 2 Nb and 1 Si; C to 1 Nb", 0.44]], "structure_Å": "C1 0.00 0.00 0.35; C2 1.22 -0.60 0.75; C3 2.01 -0.06 1.93; H4 1.95 1.03 1.99; H5 1.58 -0.48 2.85; H6 3.07 -0.35 1.89; Nb(s) 1.25 0.34 -1.58; Si(s) -1.33 -0.86 -0.65; Si(s) -0.32 1.86 0.14; Si(s) 1.93 -1.96 -0.33"}, "run_times": ["a search for a fragment's poses with the learned potential PET-MAD (93 atoms): 476 s on 16 vCPUs (AMD EPYC).", "relaxations with a learned potential, and not DFT (93 atoms): 14 s on one shared H100.", "rev-vdW-DF2 relaxation of a slab, 5 runs (87 to 93 atoms): 33 to 215 s each on 16 vCPUs (AMD EPYC).", "rev-vdW-DF2 single point on a slab, with a search for lower electronic states, 3 runs (87 to 93 atoms): 16 to 219 s each on 16 vCPUs (AMD EPYC).", "r²SCAN+rVV10 single point on a slab, with a search for lower electronic states, 2 runs (87 to 93 atoms): 126 to 1,237 s each on 16 vCPUs (AMD EPYC, Intel Xeon).", "optB88-vdW single point on a slab, with a search for lower electronic states, 2 runs (87 to 93 atoms): 36 to 549 s each on 16 vCPUs (AMD EPYC, Intel Xeon).", "RPBE single point on a slab, with a search for lower electronic states, 2 runs (87 to 93 atoms): 31 to 47 s each on 16 vCPUs (AMD EPYC, Intel Xeon).", "rev-vdW-DF2 force constants of an adsorbate by finite differences in the DFT code (93 atoms): 616 s on 16 vCPUs (AMD EPYC)."]}